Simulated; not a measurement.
{"formula": "Y3InS6", "space_group": "Pnnm", "property": "band gap", "method": {"name": "HSE06, without phonons or spin–orbit coupling, but for the values that name the coupling", "program": "dft", "known_error": "In our tests on 150 semiconductors to which it gave 1 to 4 eV, HSE06 missed the measured gap by 0.3 eV on average, and was up to about 1 eV too narrow in ionic ones."}, "structure": {"cell": {"a": 13.511, "b": 16.473, "c": 3.847}, "sites": [["Y", "4g", 0.2486, 0.1073, 0], ["Y", "4g", 0.3105, 0.8543, 0], ["Y", "4g", 0.4611, 0.2757, 0], ["In", "2a", 0, 0, 0], ["In", "2c", 0, 0.5, 0], ["S", "4g", 0.1116, 0.8824, 0], ["S", "4g", 0.1126, 0.2539, 0], ["S", "4g", 0.1821, 0.7129, 0], ["S", "4g", 0.1919, 0.4796, 0], ["S", "4g", 0.404, 0.5862, 0], ["S", "4g", 0.4805, 0.1047, 0]], "relaxed_in": "r²SCAN", "starting_structure": "a calculated one from the Materials Project"}, "values": {"band_gap_eV": 1.86, "gap_type": "direct", "valence_top_at": "Γ", "conduction_bottom_at": "Γ", "least_direct_gap_eV": 1.86, "band_gap_with_spin_orbit_eV": 1.86}, "ground_state": {"method": "r²SCAN", "program": "dft", "energy_above_hull_meV_per_atom": 12, "band_gap_eV": 1.38, "magnetic_order": "none"}, "notes_on_the_results": {"notes": ["Spin–orbit coupling doesn't change the gap in r²SCAN on this structure, and so is taken not to change HSE06's.", "The remaining notes are on the crystal's structure and ground state.", "The crystal's relaxation began in space group P2_12_12 with 40 atoms in the primitive cell, and ended within 0.03 Å of the higher symmetry of space group Pnnm."]}, "run_times": {"this_property": ["HSE06 single point with band energies (40 atoms, 10 k-points, bands at 7 k-points): 1.9 min on 32 vCPUs (AMD EPYC).", "r²SCAN+SOC single point with band energies (40 atoms, 12 k-points, with a search for the band edges over many further k-points): 2.0 min on 16 vCPUs (AMD EPYC).", "Together these used 94 vCPU-minutes.", "Of these, the runs added for a study of the band edges with spin–orbit coupling (methods run: r²SCAN+SOC) used 32 vCPU-minutes.", "A calculation may also rest on runs that weren't added for it."]}}